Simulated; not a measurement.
{"formula": "N2BrCl", "space_group": "C2/c", "property": "refractive index and optical absorption", "method": {"name": "r²SCAN+rVV10 by independent particles, moved to HSE06's gap, without excitons, local fields, phonons or spin–orbit coupling", "program": "dft", "known_error": "In our tests on 54 crystals with direct gaps over 1.2 eV, it missed the refractive index measured below the gap by 3% on average, while Abbe numbers were about a quarter too high, and absorption near the edge was often only half the measured."}, "notes": ["Local fields would lower the index and the absorption most for light polarised perpendicular to its chains.", "The onsets share the error of HSE06's gap. In our tests on 150 semiconductors to which it gave 1 to 4 eV, HSE06 missed the measured gap by 0.3 eV on average, and was up to about 1 eV too narrow in ionic ones.", "The remaining notes are on the crystal's structure and ground state.", "The gap of a halide in r²SCAN+rVV10 is typically 25 to 35% too narrow, by our tests."], "structure": {"cell": {"a": 3.885, "b": 15.93, "c": 6.636, "beta": 95.38}, "sites": [["N", "8f", 0.1068, 0.0465, 0.8099], ["Br", "4c", 0.25, 0.25, 0], ["Cl", "4e", 0, 0.6539, 0.25]], "relaxed_in": "r²SCAN+rVV10", "starting_structure": "a calculated one from the Alexandria database"}, "values": {"refractive_index_at_long_wavelengths": 1.85, "electronic_permittivity": 3.41, "refractive_index_at_589_nm": 1.93, "refractive_index_at_589_nm_by_polarisation": {"at 28° from a": 1.48, "along b": 1.9, "at 33° from c": 2.32}, "birefringence_at_long_wavelengths": 0.709, "birefringence_at_589_nm": 0.838, "abbe_number": 14, "onset_of_direct_absorption_at_1_per_μm_eV": 3.91, "onset_above_band_gap_eV": 0.62, "onset_of_direct_absorption_at_10_per_μm_eV": 4.0, "direct_absorption_at_589_nm_per_μm": 0, "efficiency_of_an_ideal_solar_cell_0.5_μm_thick_by_direct_absorption_percent": 0.1}, "ground_state": {"method": "r²SCAN+rVV10", "program": "dft", "energy_above_hull_meV_per_atom": 18, "magnetic_order": "none"}, "notes_on_the_results": {"notes": ["Every transition is moved up by 1.01 eV, which makes the least direct gap 3.35 eV, as in HSE06. The band gap in HSE06 is 3.29 eV, and without phonons nothing is absorbed between the two.", "The transition across r²SCAN+rVV10's least direct gap, at Γ, is forbidden or nearly so: its Kane energy 2|p|²/m is under 0.01 eV. The first transition at that point whose mean Kane energy is 1 eV or more lies 2.17 eV higher.", "Direct absorption that is under 1 per μm, but can still matter in a thick piece, begins at the least direct gap of 3.35 eV.", "Some polarisation reaches 1 per μm at 3.90 eV, and at 4.34 eV all of them do, a spread of 0.44 eV. The first polarisation lies along b and the last at 26° from a, 90° apart.", "Up to 10 eV, the mean ε₂, smoothed by 0.1 eV, has peaks of 6.6 at 4.4 eV, 11 at 6.1 eV, 0.51 at 7.0 eV and 0.44 at 8.9 eV."]}, "run_times": {"this_property": ["HSE06 single point with band energies (8 atoms, 48 k-points, bands at 1 k-point): 11 s on 16 vCPUs (Intel Xeon).", "r²SCAN+rVV10 single point with independent-particle optics (8 atoms, 108 k-points, 62 bands, k·p interpolation between the k-points): 24 s on 4 vCPUs (AMD EPYC).", "r²SCAN+rVV10 single point with independent-particle optics (8 atoms, 108 k-points, 1 k-point for the optics, 15 empty bands): 13 s on 4 vCPUs (AMD EPYC).", "Together these used 5.4 vCPU-minutes."]}}